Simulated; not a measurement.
{"formula": "BiNiO3", "space_group": "P-1", "property": "vacancy", "of": {"defect": "Ni vacancy", "site": ["Ni", "1h", 0.5, 0.5, 0.5], "charge": 0}, "method": {"name": "r²SCAN+U (U = 2.4 eV on Ni) supercell, relaxed in a fixed cell", "program": "dft", "known_error": ""}, "notes": ["It is in a ferrimagnetic supercell of 80 atoms that repeats every 10.8 Å.", "With a U, the energy of elemental Ni has a shift that is fitted to measured formation enthalpies.", "In the compound the chemical potential of Ni is at most its element's, and wherever it is lower, the vacancy costs less by as much.", "Only the neutral defect was calculated, though in a crystal with a gap a charged one may cost less.", "An element's sites are numbered in the order in which the structure lists them.", "The values leave out spin–orbit coupling.", "The remaining notes are on the crystal's structure and ground state.", "The measured crystal that matches it was made under high pressure, and may be only metastable at normal pressure.", "In our tests on oxides of divalent Mn or Ni, the gap in r²SCAN with a U was mostly too narrow, by up to 1.8 eV.", "r²SCAN+U can choose the wrong magnetic order, or give one to a crystal that really has none."], "values": {"formation_energy_with_its_atom_put_in_its_element_eV": 3.38, "element_as": "Ni's fitted energy", "change_of_net_moment_muB": 0.0}, "structure": {"cell": {"a": 5.403, "b": 5.666, "c": 7.734, "alpha": 87.88, "beta": 90.04, "gamma": 88.29}, "sites": [["Bi", "2i", 0.0086, 0.4451, 0.2311], ["Bi", "2i", 0.4891, 0.9406, 0.2773], ["Ni", "1a", 0, 0, 0], ["Ni", "1b", 0, 0, 0.5], ["Ni", "1e", 0.5, 0.5, 0], ["Ni", "1h", 0.5, 0.5, 0.5], ["O", "2i", 0.1434, 0.9651, 0.7494], ["O", "2i", 0.1659, 0.672, 0.0306], ["O", "2i", 0.2151, 0.7301, 0.4128], ["O", "2i", 0.3169, 0.1658, 0.0859], ["O", "2i", 0.3281, 0.1874, 0.4565], ["O", "2i", 0.3933, 0.4219, 0.7589]], "relaxed_in": "r²SCAN+U (U = 2.4 eV on Ni)", "starting_structure": "a measured one from the Crystallography Open Database"}, "ground_state": {"method": "r²SCAN+U", "program": "dft", "energy_above_hull_meV_per_atom": 26, "magnetic_order": "ferrimagnetic"}, "notes_on_the_results": {"notes": ["Of the sites that DFT relaxed, the cheapest is Ni4.", "Relaxing moves the nearest atoms: 6 O by 0.15 to 0.26 Å outwards. The distances that shorten by 0.4 Å or more, to under 3.6 Å, are 2 Bi–O from 3.06 to 2.37 Å.", "The crystal's gap in r²SCAN+U is 0.89 eV, and the vacancy leaves 2.0 empty states in it, about 0.3 eV above the valence band.", "If Ni's charge in the crystal is +2, as was assumed, its vacancy leaves two holes. A U can hold them on single atoms, so relaxations were started with them on chosen atoms, and with none chosen. In the lowest, no single atom with a U takes up much of them. Of the three starts, one ended in that state. The start on 2 Ni at 3.9 Å ended with them partly on 2 Ni at 3.9 Å, 0.15 eV higher. The start on 1 Ni at 3.9 Å and 1 Ni at 5.5 Å ended with them partly on 1 Ni at 3.9 Å, 0.13 eV higher. No start put a lone hole on a single anion. Other placements may be lower.", "A learned potential (PET-OMat) gave DFT its first guesses, and found no other low minimum by pushing the atoms around this vacancy. Two further starting structures for DFT, on one of the sites, had a new bond between two of the vacancy's anions. Those gave no clearly lower form. Also relaxed: Ni3, 0.60 eV higher (its largest move is O's 0.29 Å); Ni1, 0.76 eV higher (its largest move is Bi's 0.30 Å); Ni2, 0.96 eV higher (its largest move is Bi's 0.19 Å); Ni4 from a starting structure with bonded anions, 1.35 eV higher; Ni4 from a starting structure with bonded anions, 1.98 eV higher.", "The remaining notes are on the crystal's structure and ground state.", "Its opposed Ni moments are equal, as in an antiferromagnet, and it counts as ferrimagnetic only because no symmetry relates their sites."]}, "run_times": {"this_property": ["The learned potential PET-OMat, relaxations of a supercell with a vacancy (79 atoms, 4 defect positions): 2.0 min on 16 vCPUs (Intel Xeon).", "r²SCAN+U relaxation in a fixed cell, 20 runs (12 k-points, spin-polarised): from 93 s (79 atoms, 6 steps) to 6.7 min (79 atoms, 16 steps) on 16 vCPUs (AMD EPYC), summing to 69 min.", "r²SCAN+U single point, 3 runs (spin-polarised): from 11 s (20 atoms, 48 k-points) to 3.0 min (79 atoms, 48 k-points) on 16 vCPUs (AMD EPYC), summing to 3.8 min.", "Together these used 20 vCPU-hours.", "Its runs, timed or not, include those on the perfect crystal, but not any shared ones behind its element's energy."]}}